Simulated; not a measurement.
{"formula": "Li3BS3", "space_group": "Pnma", "property": "point defect", "of": {"defect": "Cr on Li's site", "site": ["Li", "8d", 0.17, 0.5095, 0.6039]}, "method": {"name": "HSE06 supercell at one k-point, with the atoms held where r²SCAN left them after a search in PBEsol, and corrected for its size", "program": "VASP 6.6.1, with our DFT code for the band gap and the permittivities, and pydefect 0.10.1 for the correction", "known_error": "Twelve levels of V to Ni in five semiconductors, none an oxide or halide, lay 0.2 eV too near the valence band on average and up to 0.75."}, "notes": ["VASP then ran HSE06 on five of the defect's structures and on the perfect cell, with the atoms held. Those are the states that were stable in r²SCAN or might become so, with any other spin that lay lowest in PBEsol but that neither of the two could hold, and the hybrid hasn't tested any other charge. The valence-band top is the perfect cell's highest level, moved by r²SCAN's step from its k-point to the true top, and the gap of 4.1 eV is HSE06's by our DFT code.", "Only the nearest neighbours are listed, so longer bonds may be left out.", "The remaining notes are on the crystal's structure and ground state.", "The gap in r²SCAN is typically 20 to 30% too narrow, by our tests."], "caution": "Some of these results are doubtful; see the notes after them.", "structure": {"cell": {"a": 8.117, "b": 10.099, "c": 6.164}, "sites": [["Li", "4c", 0.0045, 0.25, 0.0479], ["Li", "8d", 0.17, 0.5095, 0.6039], ["B", "4c", 0.3809, 0.25, 0.8824], ["S", "4c", 0.2976, 0.25, 0.1584], ["S", "8d", 0.078, 0.5939, 0.2417]], "relaxed_in": "r²SCAN", "starting_structure": "a measured one from the Crystallography Open Database"}, "values": {"host_band_gap_eV": 4.13, "stable_charges": [2, 1, 0, -1], "further_charges_may_be_stable": true, "transition_levels": [{"charges": "+2/+1", "above_valence_band_eV": 0.48, "below_conduction_band_eV": 3.65}, {"charges": "+1/0", "above_valence_band_eV": 2.29, "below_conduction_band_eV": 1.84}, {"charges": "0/-1", "above_valence_band_eV": 3.88, "below_conduction_band_eV": 0.25}]}, "ground_state": {"method": "r²SCAN", "program": "our DFT code", "energy_above_hull_meV_per_atom": 0, "magnetic_order": "none"}, "notes_on_the_results": {"notes": ["Charges from +3 to −1 were calculated, in a supercell of 56 atoms whose images lie 10.2 Å apart. There, at one mean-value k-point, away from Γ, VASP relaxed 34 defect structures with PBEsol, and then, with r²SCAN, the best at each charge that the defect held. A relaxation stops, often at its first step in the second functional, once it is predicted to gain under 4 meV more in the first or 8 meV in the second, and that gain is counted. One that runs out of steps may have up to 50 meV left. The size correction (after Kumagai and Oba) uses a static permittivity of 5.4 to 7.3 by axis. Of two sites it is on the one that is lowest at a charge of +3, by 0.16 eV in PBEsol. Its other charges were started only there, and on another site its levels may differ.", "As the Fermi level rises through the gap, the defect's charge goes from +2 to +1, then 0, then −1. (+2/+1) lies 0.48 eV above the valence-band top and 3.65 eV below the conduction-band bottom. (+1/0) lies 2.29 eV above the valence-band top and 1.84 eV below the conduction-band bottom. (0/−1) lies 3.88 eV above the valence-band top and 0.25 eV below the conduction-band bottom.", "Counting from the valence-band top, the study from r²SCAN's energies, in the same gap, has (+2/+1) at 0.87 eV; (+1/0) at 2.27 eV; (0/−1) at 3.72 eV.", "At a charge of +2, with three unpaired electrons and 91% of the atoms' spin on one Cr, it has 6 S at 2.41 to 2.72 Å and 1 B at 2.89 Å, where Li had 4 S at 2.45 to 2.50 Å and 1 B at 2.82 Å, and lies 1.2 Å off the site, and one Li atom has moved 1.5 Å away from the defect's site. At a charge of +1, with four unpaired electrons and 96% of the atoms' spin on one Cr, it has 4 S at 2.40 to 2.45 Å and 1 B at 2.83 Å, where Li had 4 S at 2.45 to 2.50 Å and 1 B at 2.82 Å. At a charge of 0, with five unpaired electrons and 96% of the atoms' spin on one Cr, it has 4 S at 2.45 to 2.61 Å and 1 B at 3.00 Å, where Li had 4 S at 2.45 to 2.50 Å and 1 B at 2.82 Å. At a charge of −1, with four unpaired electrons and 92% of the atoms' spin on one Cr, it has 1 B at 2.25 Å, 4 S at 2.41 to 2.62 Å and 2 Li at 2.96 to 3.03 Å, where Li had 4 S at 2.45 to 2.50 Å, 1 B at 2.82 Å and 1 Li at 3.05 Å (of which 1 B is now 3.72 Å away and 1 S is now 3.96 Å away), and lies 1.4 Å off the site.", "Where Cr has a partly filled d or f shell, its levels are less sure, since its structures and spins come from semilocal functionals, and a hybrid too can misplace such a shell. At a charge of +3 a state with four unpaired electrons lay lowest in PBEsol, but had some of its charge in a band. So the one that was kept, with two unpaired electrons, may be an excited state, and that charge more stable than it seems.", "These further numbers aren't settled. A state at a charge of +3 isn't counted, since a carrier is held only weakly or loosely, and a distortion that wasn't calculated might trap it. If it is counted, then by HSE06's own states, at +3, +2, +1, 0 and −1, the uncounted state at a charge of +3 misses being stable by 0.95 eV. The energy of so spread a hole depends on the cell. At its one k-point, the perfect crystal's highest filled level lies 0.02 eV below the valence-band top, and the hole gains up to 0.13 eV by exchange with itself.", "In the study in r²SCAN, the last electron at a charge of −1 is bound hardly more deeply, if at all, than one that traps itself in the perfect crystal, which gains 0.31 eV with its self-interaction avoided. So it may belong or pass to the host, and that charge may not be stable. HSE06 often makes so wide a gap too narrow, by a few tenths of an eV or, in the widest, by over 2 eV, so levels may lie further from one edge or both than is given, and one just inside the true gap may be missed.", "The remaining notes are on the crystal's structure and ground state.", "Only estimates put some other structures of this formula higher, so one may still be lower. They rest partly on a stored DFT result in ABINIT's r²SCAN, shifted by a fit to the scale of our DFT code's r²SCAN, and partly on a structure that a learned potential relaxed, and DFT didn't."]}, "run_times": {"this_property": ["Our DFT code, r²SCAN single point (28 atoms, 24 k-points): 9 s on 4 vCPUs (AMD EPYC).", "Our DFT code, HSE06 single point with band energies (28 atoms, 12 k-points, bands at 4 k-points): 93 s on 16 vCPUs (AMD EPYC).", "Our DFT code, r²SCAN single point with band energies (28 atoms, 54 k-points, bands at 4 k-points): 5 s on 16 vCPUs (AMD EPYC).", "Our DFT code, r²SCAN DFPT Γ-point phonons, permittivity and Born charges with their ground state (28 atoms, 24 k-points, further k-points of its own for the field's response): 48 s on 16 vCPUs (AMD EPYC).", "pydefect, finite-size charge corrections, 37 runs: 2 to 8 s each on 4 vCPUs, summing to 2.2 min.", "Its runs, timed or not, include those on the perfect crystal, and the semilocal search for the defect's structures."]}}